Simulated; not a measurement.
{"formula": "YCu2Sn2", "space_group": "P4/nmm", "property": "a calculation that gave no result", "of": {"calculation": "a search for hops in a learned potential", "settings": {"ion": "Cu", "by": "vacancy"}}, "method": {"name": "a search for hops in a learned potential, for the crystal as relaxed in r²SCAN", "program": "UPET 0.3.1, and the DFT code"}, "notes": ["The remaining notes are on the crystal's structure and ground state.", "r²SCAN puts grey tin, the reference for Sn, about 0.1 eV per atom too far below white tin, the metal (against the real difference in Mehl et al., arXiv:2010.07168). So a metal's formation energy can be about 0.1 eV too high for each Sn atom, as our fit to measured intermetallics also finds, with a wide scatter. That changes its energy above the hull only where elemental Sn is a competing phase."], "caution": "The crystal's structure or ground state is in some doubt; see the notes after the results.", "structure": {"origin_choice": 2, "cell": {"a": 4.342, "c": 10.741}, "sites": [["Y", "2c", 0.25, 0.25, 0.235], ["Cu", "2a", 0.75, 0.25, 0], ["Cu", "2c", 0.25, 0.25, 0.6394], ["Sn", "2b", 0.75, 0.25, 0.5], ["Sn", "2c", 0.25, 0.25, 0.8703]], "relaxed_in": "r²SCAN", "starting_structure": "a calculated one from the Materials Project"}, "ground_state": {"method": "r²SCAN", "program": "dft", "energy_above_hull_meV_per_atom": 48, "magnetic_order": "none"}, "notes_on_the_results": {"notes": ["No barrier is given for Cu by vacancies, since the lowest path that was found between Cu's own sites needs a hop of 4.34 Å, while Sn's lie 2.48 Å from them, so that a cycle of jumps through those, which isn't tried, may be lower. So DFT had no sound path to calculate. The search ran in the learned potential PET-MAD, in a supercell of 80 atoms that repeats every 12.3 Å, with the crystal's lattice held. The vacancy and its saddles were then relaxed again in a cell of 320 atoms (17.4 Å), whose energies are given. In PET-MAD the perfect supercell is slightly unstable: relaxed from small random shifts, its atoms end up to 0.18 Å from their sites, and its energy falls by 0.8 meV per atom, or 0.06 eV in all. The hops are those of the distorted supercell, with one of each kind standing for the rest. The vacancy is lowest at Cu2. It is 0.69 eV higher at Cu1. Energies are counted from the vacancy's lowest form. The vacancy's lowest hops are one from Cu2 to Cu2, of 4.34 Å along a, with its saddle at 1.17 eV; one from Cu1 to Cu1, of 3.07 Å along ⟨110⟩, at 1.85 eV; one from Cu2 to Cu2, of 4.29 Å, at 1.90 eV; one from Cu2 to Cu1, of 4.44 Å in the ac plane, at 2.01 eV; one from Cu1 to Cu1, of 4.34 Å along a, at 2.10 eV. Of 7 candidate hops, 5 were followed to a saddle. As the potential relaxes them, without DFT, the hops that it followed to a saddle cross the crystal in the ab plane at 1.17 eV, which fails a check and may be far off. That figure doesn't count as a value. Every barrier, place, length and energy here, but the perfect crystal's, comes from structures that the learned potential relaxed and DFT didn't. Within one search, any second potential only recalculates the energies, with no atom moved, and its figures aren't given here.", "The remaining notes are on the crystal's structure and ground state.", "Learned potentials relaxed some other structures of this formula and put them higher, and DFT didn't calculate them, so one may still be lower."]}, "run_times": {"this_calculation": ["The learned potential PET-MAD, relaxations and nudged elastic bands for a vacancy's hops, then single points of the smaller cell in PET-OMat (79 atoms, at least 5 paths, minima and saddles relaxed again with 319 atoms): 25 min on 16 vCPUs (AMD EPYC)."]}}